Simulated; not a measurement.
{"formula": "Sr2SnO4", "space_group": "Cmce", "property": "point defect", "of": {"defect": "Sb on Sn's site"}, "method": {"name": "r²SCAN supercell at one k-point, searched from several starting structures in PBEsol, relaxed in VASP, given its energies by single points in our DFT code, corrected for its size, and set against HSE06's band edges", "program": "VASP 6.6.1 for the supercells' structures, with our DFT code for their energies, our DFT code for the band edges and the permittivity, and pydefect 0.10.1 for the correction", "known_error": "Twenty donors' levels were 0.15 eV from measured ones on average, but the seven deeper than 0.1 eV were 0.4 off and the worst 1.4; formation energies were 0.5 eV off for Schottky and Frenkel pairs, nearly all in halides, and a like calculation of neutral oxygen vacancies was 0.8 eV off. All those tests but the oxygen vacancies' had VASP's energies for the supercells, and not our DFT code's. The cells weren't relaxed again in our DFT code, which would usually change the energies only slightly."}, "notes": ["Charges from +1 to −1 were calculated, in a supercell of 84 atoms whose images lie 11.6 Å apart. There, at one mean-value k-point, away from Γ, VASP relaxed nine defect structures with PBEsol, and then, with r²SCAN, the best at each charge that the defect held. A relaxation stops, often at its first step in the second functional, once it is predicted to gain under 4 meV more in the first or 8 meV in the second, and that gain is counted. One that runs out of steps may have up to 50 meV left. The size correction (after Kumagai and Oba) uses a static permittivity of 11 to 28 by axis.", "The remaining notes are on the crystal's structure and ground state.", "The gap in r²SCAN is typically 20 to 30% too narrow, by our tests."], "caution": "Some of these results are doubtful; see the notes after them.", "structure": {"cell": {"a": 5.719, "b": 12.534, "c": 5.806}, "sites": [["Sr", "8f", 0, 0.1469, 0.4873], ["Sn", "4a", 0, 0, 0], ["O", "8e", 0.25, 0.4834, 0.25], ["O", "8f", 0, 0.1628, 0.0466]], "relaxed_in": "r²SCAN", "starting_structure": "a calculated one from the Materials Project"}, "values": {"host_band_gap_eV": 4.61, "stable_charges": [1, 0], "further_charges_may_be_stable": true, "transition_levels": [{"charges": "+1/0", "above_valence_band_eV": null, "below_conduction_band_eV": null}], "formation_energy_with_fermi_level_at_valence_band_top_eV": {"+1": -2.98, "0": null, "-1": 5.79}, "formation_energy_with_fermi_level_in_mid_gap_eV": -0.68, "growth_for_these_energies": {"favours_the_defect": "most", "chemical_potentials_from_elements_at_0_K_eV": {"Sb": -0.08, "Sn": -0.76}, "in_equilibrium_with": ["solid Sr₂Sb₂O₅ (structure by analogy)", "solid Sr₆Sb₂O₁₁ (structure by analogy)"]}, "unpaired_electrons": {"+1": 0, "0": 1}}, "ground_state": {"method": "r²SCAN", "program": "our DFT code", "energy_above_hull_meV_per_atom": 0, "magnetic_order": "none"}, "notes_on_the_results": {"notes": ["Aligned by the mean electrostatic potential, HSE06's valence-band top lies 0.77 eV below r²SCAN's, and its conduction-band bottom 0.15 eV above r²SCAN's, whose gap is 3.68 eV with the supercell's settings. These values leave out spin–orbit coupling, which hardly changes the ground state's gap. Unless it is said below, a deep level stays put while those edges move, so its depth changes by that edge's shift.", "The formation energies and levels are from single points in our DFT code with r²SCAN, at the same k-point, on the structures that VASP relaxed: the perfect cell's and the defect's at charges of +1, 0 and −1, and also as the trapped electron distorts it. The elements' energies are our DFT code's too, as the chemical potentials are. The structures, the spins, the orbitals that decide which states count and the relaxation that follows a capture are VASP's. So are r²SCAN's own gap and band edges above.", "It isn't known whether the defect can turn negative.", "At a charge of +1, it has 6 O at 1.99 Å, where Sn had 6 O at 2.05 Å. At a charge of 0 the defect has the localised electron. 28% of its orbital is on one Sb, with 20% in all on two O nearby. The Sb's 6 bonds to O, of 1.99 Å, lengthen by between 0.08 and 0.11 Å.", "The following capture's numbers are only for information, and aren't settled, since the energy of one of its two charges isn't. At a charge of 0 the defect can capture a hole from the valence-band top, which frees 4.04 eV. The atoms then move, by 1.7 amu^½ Å in mass-weighted distance, and give 1.17 eV to phonons, so the emission peaks at 2.88 eV. Of that relaxation, 0.37 eV is the correction for the cell's size, mostly for the ions' polarisation beyond it. The motion and its forces are only those within the cell. By the forces that set off that motion, the phonons' mean energy is 77 meV, and so the Huang–Rhys factor is 15. That makes the band 0.70 eV wide at half its height in the cold, and 0.74 eV at 300 K. The two states' parabolas cross 1.8 eV up, which is the classical barrier to capture without light. Any error in HSE06's gap passes into these energies.", "At a charge of 0 the electron is loosely trapped. In our tests such ones came out up to 1.1 eV deeper than in HSE06, so that charge's energy and levels aren't settled.", "These numbers aren't settled, and are only for information. With the Fermi level at the valence-band top, the formation energy came out at 1.07 eV at a charge of 0. A localised carrier's energy is from an orbital of the distorted cell without it, and moves with its band edge from r²SCAN to HSE06. Counted from the valence-band top, the runs put the level (+1/0) at 4.04 eV.", "O₂ is taken as no richer than at 1000 K and 1 bar, and all else is at 0 K. With the Fermi level less than 2.98 eV above the valence-band top its energy is below zero, so it would form until it had pushed the Fermi level back.", "Only the nearest neighbours are listed, so longer bonds may be left out. HSE06 often makes so wide a gap too narrow, by a few tenths of an eV or, in the widest, by over 2 eV, so levels may lie further from one edge or both than is given, and one just inside the true gap may be missed. The edges' error also passes into the formation energies of charged states, and of those with a shallow or localised carrier.", "Another form of this crystal is 1 meV per atom lower, so this one may be unstable to a distortion that this supercell can't hold."]}, "run_times": {"this_property": ["Our DFT code, r²SCAN single point, 6 runs: from 7 s (14 atoms, 48 k-points) to 51 s (84 atoms, 1 k-point, spin-polarised) on 4 vCPUs, summing to 2.8 min.", "Our DFT code, HSE06 single point with band energies (14 atoms, 36 k-points, bands at 1 k-point): 25 s on 16 vCPUs (AMD EPYC).", "Our DFT code, r²SCAN single point with band energies, 2 runs (14 atoms, 90 k-points): 12 s (bands at 4 k-points) and 12 s (bands at 16 k-points) on 4 vCPUs.", "Our DFT code, r²SCAN DFPT Γ-point phonons, permittivity and Born charges with their ground state (14 atoms, 48 k-points, further k-points of its own for the field's response): 28 s on 16 vCPUs (AMD EPYC).", "pydefect, finite-size charge corrections, 13 runs: 2 to 3 s each on 4 vCPUs, summing to 28 s.", "Its runs, timed or not, include those on the perfect crystal, and any on an element, but not those behind its hull of competing phases."]}}